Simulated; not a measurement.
{"material": "amorphous Hf₆₆Si₂₁Al₁₃ oxynitride with 10% N", "nominal_atomic_percent": {"Al": 4.57, "Hf": 23.22, "N": 6.48, "O": 58.34, "Si": 7.39}, "how_its_cells_were_made": "The learned potential PET-MAD-S 1.6 cooled 6 melts of about 100 atoms (starting temperature 4100 to 4400 K) at 89 to 97 K/ps, with its pressure corrected to DFT's, to 45% of their starting temperature, and then to 300 K in a few ps. VASP, in r²SCAN+rVV10 without spin, then relaxed each glass's atoms and volume at 0 K. Springs kept the hot anions from pairing. So fast a quench leaves more disorder than a real glass has, and the composition may really crystallise or unmix.", "cell": "Number 6 of 6. One cell's values scatter about the glass's.", "atoms_in_the_cell": {"Al": 5, "Hf": 24, "N": 7, "O": 59, "Si": 7}, "structure": {"method": "A learned potential's quench, last relaxed in r²SCAN+rVV10 by our DFT code.", "cubic_cell_side_angstrom": 10.682, "positions_angstrom": {"Al": [[2.5, 1.4, 9.82], [2.12, 7.03, 9.37], [9.87, 3.99, 1.45], [10.61, 7.18, 1.04], [1.91, 5.22, 1.28]], "Hf": [[5.5, 9.71, 2.41], [9.19, 5.29, 7.39], [2.06, 10.04, 4.64], [2.99, 6.95, 5.88], [9.59, 0.81, 7.01], [2.68, 2.08, 2.85], [7.06, 3.84, 0.09], [1.44, 9.64, 1.48], [8.0, 5.01, 4.46], [1.09, 3.84, 6.0], [4.71, 4.7, 2.54], [7.34, 6.82, 1.79], [8.14, 8.08, 9.36], [4.57, 2.28, 5.51], [6.05, 0.56, 8.45], [7.26, 2.07, 2.96], [3.88, 3.77, 8.45], [8.28, 9.44, 4.34], [5.0, 1.51, 0.71], [0.01, 8.42, 6.83], [0.11, 6.68, 3.95], [5.18, 6.39, 9.88], [10.44, 1.85, 3.7], [8.23, 0.8, 0.08]], "N": [[1.19, 0.36, 3.07], [5.85, 3.1, 1.7], [6.65, 1.8, 9.98], [9.38, 7.21, 7.94], [3.12, 9.04, 2.65], [0.32, 5.62, 2.05], [0.31, 4.44, 7.86]], "O": [[8.81, 6.46, 3.31], [2.52, 10.15, 10.27], [1.43, 8.05, 5.04], [9.03, 7.56, 0.4], [9.96, 5.29, 5.42], [10.34, 3.76, 10.43], [8.76, 0.57, 3.6], [7.5, 8.76, 2.59], [6.22, 8.63, 6.62], [3.69, 6.55, 3.94], [3.02, 3.34, 6.64], [4.82, 6.37, 6.45], [5.42, 4.36, 9.57], [2.9, 1.54, 0.86], [5.26, 0.47, 6.48], [4.19, 1.68, 9.25], [3.46, 5.73, 8.72], [9.67, 8.15, 5.01], [4.55, 0.88, 2.64], [1.7, 5.57, 5.24], [7.63, 1.61, 7.39], [5.57, 3.1, 7.27], [4.66, 9.77, 8.56], [7.48, 6.39, 5.95], [3.7, 7.84, 9.96], [2.18, 3.21, 9.48], [8.49, 10.13, 6.22], [6.6, 7.67, 10.64], [1.22, 0.95, 8.73], [1.75, 7.55, 7.65], [8.79, 3.37, 3.46], [0.25, 8.29, 2.44], [10.23, 9.68, 8.41], [6.57, 6.81, 8.38], [8.35, 5.04, 1.08], [6.86, 0.46, 1.64], [9.46, 1.23, 9.11], [0.31, 2.73, 2.07], [10.22, 2.28, 5.84], [4.06, 3.39, 3.94], [0.57, 10.35, 6.04], [6.41, 5.45, 3.39], [3.78, 9.0, 5.62], [6.37, 2.37, 4.64], [1.46, 5.52, 10.2], [7.87, 4.08, 8.66], [7.5, 10.02, 9.33], [5.3, 7.68, 2.28], [3.31, 6.34, 1.47], [1.16, 7.94, 0.01], [2.92, 3.9, 1.78], [6.09, 9.83, 4.42], [5.85, 5.53, 0.91], [8.5, 2.5, 1.1], [1.43, 2.87, 4.3], [3.21, 0.97, 4.84], [10.47, 10.56, 0.32], [7.93, 3.93, 6.23], [4.96, 10.03, 0.4]], "Si": [[5.25, 9.66, 5.82], [3.94, 9.45, 9.94], [7.21, 3.17, 7.44], [0.8, 4.17, 9.44], [0.01, 0.18, 9.43], [3.71, 7.47, 2.61], [6.26, 7.0, 6.77]]}}, "density": {"method": "The volume that VASP's r²SCAN+rVV10 gave after the learned potential's quench.", "known_error": "It was 4% from the measured density (root mean square) in 45 oxide glasses and dense films.", "g_per_cm3": 7.71}, "thermal_conductivity": {"method": "Calculated by the harmonic theory of Allen and Feldman, in r²SCAN+rVV10 without spin, by our plane-wave PAW DFT code. That relaxed the cell's atoms again at its volume, to 0.003 eV/Å, and found its force constants by perturbation theory, at 500 eV and Γ. They were interpolated to 4×4×4 wavevectors, with the long-ranged forces of the Born charges. A mode's diffusivity sums its couplings to the others by the heat flux, and we gave that sum's delta function a Gaussian's standard deviation of 1.2 meV, which is four spacings of the lower half of the modes. The modes have Bose–Einstein statistics, and the structure is frozen at every temperature. Anharmonicity, the long free paths of sound waves, any electrons' heat and a film's interfaces are left out.", "known_error": "It usually reads low, and it failed its check on films. For about 55 bulk oxide glasses at room temperature, it gave a median 0.8 of the measured value, and 0.65 to 1.1 for eight in ten. About a quarter of those were measured as diffusivities, which we multiplied by our own heat capacities. For 19 oxide and nitride films the median was 0.8 too, but that range was 0.5 to 1.6, and it predicted the changes between one laboratory's films no better than assuming none. In–Zn and In–Ga–Zn oxides read 0.45 to 0.75, and no oxide of Hf or Zr could be checked. Other temperatures are nearly unchecked, and the cold values can be much lower still, as Si₃N₄'s was at 100 K.", "at_300_k_w_per_m_k": 0.809, "along_x_y_and_z_at_300_k_w_per_m_k": [0.812, 0.834, 0.781], "by_temperature_w_per_m_k": {"100 K": 0.393, "150 K": 0.548, "200 K": 0.663, "250 K": 0.748, "300 K": 0.809, "400 K": 0.888, "500 K": 0.933, "600 K": 0.961}}, "dielectric_response": {"method": "Perturbation theory in r²SCAN+rVV10 by our DFT code, on a shifted 2×2×2 mesh, with the ions' part from the harmonic modes at Γ. One soft mode can dominate that part in a cell.", "known_error": "These weren't themselves checked against measurements. In 356 oxide cells both constants were a median 2% above those of a method in VASP, whose static constant erred by about 25% against measured oxides. That one was 1.6 to 1.8 times too high for five of nine films with much La or Zr, and only 0.4 to 0.6 of the four highest measured constants, those of Nb₂O₅, SrTa₂O₆, LaLuO₃ and a bismuth borate.", "electronic_dielectric_constant": 4.13, "static_dielectric_constant": 17.0, "mean_born_charges_e": {"Al": 3.06, "Hf": 4.85, "N": -2.84, "O": -2.31, "Si": 3.48}}, "run_times": ["r²SCAN+rVV10 relaxation, perturbation theory with a field and Allen–Feldman sums in our DFT code (102 atoms): 700 s on 16 vCPUs (AMD EPYC)."]}